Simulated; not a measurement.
{"formula": "AlV4S8", "space_group": "F-43m", "property": "relaxed structure and ground state", "method": {"name": "rVV10", "program": "VASP 6.6.1", "in_general": "The crystal is relaxed with density functional theory in VASP, a plane-wave PAW code, using rVV10, a nonlocal van der Waals functional, with spin. DFT starts from a learned potential's guess (PET-MAD or PET-OMat) where that lies near the starting structure, and from the starting structure too where the guess goes far. A few collinear magnetic orders are tried wherever a moment survives, and the relaxation keeps the starting symmetry unless such an order lowers it. All this is at 0 K, for perfectly ordered crystals, without zero-point energy, spin–orbit coupling or a Hubbard U. VASP gives the energies, forces and stresses, and our own optimiser moves the atoms and the cell, with the stress corrected for the finite cutoff.", "caveats": ["This functional's exchange is a GGA's, which makes a magnetic insulator's gap far too narrow, or closes it. In our test rev-vdW-DF2 gave NiCl₂ 1.0 eV, where HSE06 gave 4.2.", "The ground state's runs didn't search the filling of the open d or f shell, so a state of lower energy, perhaps with a gap, may have been missed."]}, "notes": ["This functional's exchange is a GGA's, which makes a magnetic insulator's gap far too narrow, or closes it. In our test rev-vdW-DF2 gave NiCl₂ 1.0 eV, where HSE06 gave 4.2."], "caution": "Some of these results are doubtful; see the notes after them.", "structure": {"cell": {"a": 9.71}, "sites": [["Al", "4a", 0, 0, 0], ["V", "16e", 0.3963, 0.3963, 0.3963], ["S", "16e", 0.1352, 0.1352, 0.1352], ["S", "16e", 0.6296, 0.6296, 0.6296]], "relaxed_in": "rVV10", "starting_structure": "a calculated one from the Materials Project", "before_relaxation": {"space_group": "F-43m", "cell": {"a": 9.713}, "sites": [["Al", "4a", 0, 0, 0], ["V", "16e", 0.3944, 0.3944, 0.3944], ["S", "16e", 0.1354, 0.1354, 0.1354], ["S", "16e", 0.6293, 0.6293, 0.6293]]}}, "values": {"volume_Å3_per_atom": 17.61, "density_g_per_cm3": 3.53, "formation_energy_eV_per_atom": -1.037, "band_gap_eV": 0.0, "magnetic_order": "ferromagnetic", "net_spin_moment_μB_per_formula_unit": 0.97, "largest_atomic_spin_moment_μB": 0.22}, "notes_on_the_results": {"notes": ["Relaxed AlV₄S₈: space group F-43m, 13 atoms in the primitive cell, 17.61 Å³ per atom, 3.53 g/cm³", "Neighbours: Al has 4 S at 2.27 Å [AlS₄ tetrahedron]. V has 6 S (3 at 2.29 and 3 at 2.57 Å) and 3 V at 2.85 Å [VS₆ octahedron, uneven bonds, angles 76 to 102°]. S1 has 1 Al at 2.27 Å and 3 V at 2.57 Å. S2 has 3 V at 2.29 Å.", "Formation energy: −1.037 eV per atom, from fcc Al (space group Fm-3m), bcc V (space group Im-3m) and orthorhombic S₈ (space group Fddd).", "Magnetism: undecided, since the lowest states are too close to rank with confidence. One has opposed spins and no net moment, and the results here are for another, which is ferromagnetic, with a net moment of 0.97 μB per formula unit (μ₀M = 0.050 T). The moments within atomic spheres, whose radii are about 0.4 of each atom's shortest bond and so grow with it, are V 0.22 μB. DFT often gives a metal weak moments that the real one lacks, so these may not be real.", "This is the lowest state found from 15 collinear starts. On the structure relaxed from parallel spins, rougher runs with fewer k-points give the states these energies in meV per V, by the share of V–V pairs that are opposed: half at 2.85 Å, half at 4.02 Å and half at 5.97 Å (0.5 μB on V), −6.8; none at 2.85 Å, 2/3 at 4.02 Å and 2/3 at 5.97 Å (1.0 μB on V), −6.0; 2/3 at 2.85 Å, 2/3 at 4.02 Å and 1/3 at 5.97 Å (0.5 μB on V), −5.5; 2/3 at 2.85 Å, none at 4.02 Å and 2/3 at 5.97 Å (0.5 μB on V), −3.5; parallel, 0. The differences below zero are too small for those runs to tell, and weren't followed up. The list leaves out further states, from −3.4 up.", "The V ions lie on a symmetry axis with their d level partly filled. Uniform strains that split it led to no clearly lower state, but no run started from a Jahn–Teller distortion that alternates from ion to ion. So rVV10 could have missed a gap that needs such a distortion, or an order of the orbitals or charges.", "Band gap (rVV10): none, so it is a metal. The density of states at the Fermi level, averaged over about 0.1 eV, is 0.66 per eV per atom. Its spin polarisation is 82%, in favour of the majority spin. It is on the verge of being a half-metal, and isn't counted as one: the minority spin has a gap of 0.19 eV, with the Fermi level within 0.05 eV of its upper edge."]}, "run_times": {"this_calculation": ["VASP, rVV10 single point, 16 runs (13 atoms): from 41 s (3×3×3 k-mesh, spin-polarised, light settings) to 6.2 min (4×4×4 k-mesh, spin-polarised, light settings) on 16 vCPUs, summing to 35 min.", "VASP, rVV10 single point, 4 runs (26 atoms, spin-polarised): from 2.8 min to 6.6 min (both of those: 64 k-points, light settings) on 32 vCPUs, summing to 17 min.", "The learned potential PET-OMat, finite-difference Hessian to precondition DFT's relaxation, 8 runs: from 8 s to 11 s (both of those: 13 atoms) on 4 vCPUs (Intel Xeon), summing to 75 s.", "VASP, rVV10 relaxation, 5 runs (13 atoms, spin-polarised): from 5.8 min (5×5×5 k-mesh, 4 steps) to 9.4 min (192 k-points, 3 steps) on 16 vCPUs, summing to 41 min.", "VASP, rVV10 relaxation, 3 runs (26 atoms, spin-polarised): from 8.3 min (75 k-points, 3 steps) to 12 min (36 k-points, 4 steps) on 32 vCPUs, summing to 29 min.", "VASP, rVV10 single point with band energies (13 atoms, 6×6×6 k-mesh, bands at 32 k-points, spin-polarised): 5.3 min on 16 vCPUs (AMD EPYC).", "Together these used 47 vCPU-hours."]}}